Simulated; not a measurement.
{"formula": "C16H11ClN2O4", "space_group": "P-1", "property": "orbital make-up of the electronic states", "method": {"name": "r²SCAN+rVV10, with Löwdin's projections of the states", "program": "our DFT code", "known_error": "In our tests on 61 crystals, our DFT code and VASP agreed within 0.05 eV on a centre and 1 point on a share nine times in ten, but another choice of orbitals often changes a share by 10 to 60% of itself, and typically moves a centre by 0.1 eV, or by 0.3 for an early metal's d and 0.7 for a metal's p."}, "notes": ["Our DFT code projects the states on free atoms' orbitals, made orthogonal by Löwdin's method, and our own script averages over energy, so counts and shares are approximate.", "A shell's centre is the mean energy of the middle 80% of its filled states, over all its element's atoms, and its marks are the means around their 10% and 90% points. Its count includes its share of the bonds, so a formally empty shell has one too.", "What a shell has below the lowest energy that is counted, as in the 2s bands of N, O and F, is left out, so its count can be short.", "Energies are from the valence-band top, and states are counted down to −12 eV. A shell may have gaps between its marks, so its centre is a mean and needn't be a level. Weight in a distant band can pull a mark far out, and the centre too.", "The shares of the highest filled and the lowest empty state are means over any states that are degenerate with them. Those within 0.3 eV can differ, since a flatter band nearby can outweigh that state.", "The rest of the states lies in shells that aren't named, such as most elements' outer s, or in no orbital, as between the atoms.", "The remaining notes are on the crystal's structure and ground state.", "In a crystal of molecules, the gap in r²SCAN+rVV10 was typically 35 to 45% narrower than by G₀W₀ in our tests."], "structure": {"cell": {"a": 6.742, "b": 7.374, "c": 14.15, "alpha": 75.34, "beta": 88.69, "gamma": 80.3}, "sites": [["C", "2i", 0.0975, 0.0835, 0.2226], ["C", "2i", 0.0981, 0.0983, 0.3172], ["C", "2i", 0.1503, 0.9031, 0.2033], ["C", "2i", 0.1543, 0.8772, 0.1079], ["C", "2i", 0.1514, 0.9318, 0.3924], ["C", "2i", 0.2011, 0.7418, 0.2838], ["C", "2i", 0.204, 0.6985, 0.0925], ["C", "2i", 0.2526, 0.5393, 0.1728], ["C", "2i", 0.2525, 0.5595, 0.2668], ["C", "2i", 0.2669, 0.3462, 0.5616], ["C", "2i", 0.281, 0.345, 0.7369], ["C", "2i", 0.3033, 0.24, 0.6669], ["C", "2i", 0.3087, 0.2538, 0.8352], ["C", "2i", 0.3565, 0.0416, 0.6997], ["C", "2i", 0.361, 0.0575, 0.8676], ["C", "2i", 0.3845, 0.9522, 0.7991], ["H", "2i", 0.0556, 0.2075, 0.1621], ["H", "2i", 0.0592, 0.233, 0.3361], ["H", "2i", 0.1189, 1.0026, 0.0477], ["H", "2i", 0.1545, 0.9405, 0.4677], ["H", "2i", 0.2071, 0.6774, 0.0192], ["H", "2i", 0.2437, 0.4982, 0.7139], ["H", "2i", 0.2504, 0.6018, 0.475], ["H", "2i", 0.2911, 0.3998, 0.1591], ["H", "2i", 0.2907, 0.4387, 0.3293], ["H", "2i", 0.3843, -0.0113, 0.9445], ["H", "2i", 0.4234, 0.799, 0.8218], ["O", "2i", 0.2241, 0.2732, 0.4983], ["O", "2i", 0.2373, 0.5406, 0.8762], ["O", "2i", 0.2832, 0.5264, 0.5474], ["O", "2i", 0.3108, 0.2847, 0.9932], ["N", "2i", 0.2009, 0.7609, 0.3771], ["N", "2i", 0.2839, 0.3673, 0.9062], ["Cl", "2i", 0.4, 0.8957, 0.6217]], "relaxed_in": "r²SCAN+rVV10", "starting_structure": "a measured one from the Crystallography Open Database"}, "values": {"filled_shells": {"C 2p": {"electrons_per_atom": 2.7, "centre_eV": -4.64, "lower_mark_eV": -9.3, "upper_mark_eV": -0.7}, "H 1s": {"electrons_per_atom": 0.7, "centre_eV": -5.66, "lower_mark_eV": -9.9, "upper_mark_eV": -2.9}, "O 2p": {"electrons_per_atom": 4.5, "centre_eV": -3.43, "lower_mark_eV": -8.2, "upper_mark_eV": -0.8}, "N 2p": {"electrons_per_atom": 2.7, "centre_eV": -5.31, "lower_mark_eV": -9.1, "upper_mark_eV": -0.7}, "Cl 3p": {"electrons_per_atom": 5.0, "centre_eV": -2.81, "lower_mark_eV": -6.3, "upper_mark_eV": -0.7}}, "shares_within_0.3_eV_of_the_valence_band_top_percent": {"C 2p": 54, "O 2p": 34, "N 2p": 6, "Cl 3p": 4, "the rest": 2}, "shares_within_0.3_eV_of_the_conduction_band_bottom_percent": {"O 2p": 40, "C 2p": 29, "N 2p": 25, "Cl 3p": 2, "the rest": 3}, "shares_of_the_highest_filled_state_percent": {"C 2p": 83, "N 2p": 10, "O 2p": 4, "Cl 3p": 2, "the rest": 1}, "shares_of_the_lowest_empty_state_percent": {"O 2p": 40, "C 2p": 29, "N 2p": 25, "Cl 3p": 2, "H 1s": 1, "the rest": 3}}, "ground_state": {"method": "r²SCAN+rVV10", "program": "our DFT code", "energy_above_hull_meV_per_atom": 347, "magnetic_order": "none"}, "notes_on_the_results": {"notes": ["The remaining notes are on the crystal's structure and ground state.", "Its volume ends 5% smaller than in the measured structure from which it began. The calculation leaves out thermal and zero-point expansion."]}, "run_times": {"this_property": ["Our DFT code, r²SCAN+rVV10 single point with density of states (68 atoms, 48 k-points, 288-point k-mesh for the density of states): 3.8 min on 16 vCPUs (Intel Xeon)."]}}